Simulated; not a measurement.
{"formula": "Ti6Ga2C", "space_group": "Fm-3m", "property": "Bader charges", "method": {"name": "r²SCAN, with Bader's analysis of the density", "program": "our DFT code", "known_error": "In our tests on over 100 crystals, our DFT code's and VASP's mean charges of an element differed by 0.01 e in the median, and by about 0.3 e at most, in perchlorates, where our DFT code's match a calculation with all the electrons."}, "notes": ["A Bader charge is not an oxidation state: in a salt it's usually smaller, and in an alloy it also counts how the atoms share the space.", "Our own script averages the atoms' charges, and gives any maximum of the density on a bond between two like atoms of a non-metal or metalloid to those atoms.", "Electrons between the atoms, as in an electride, count as an atom's unless the density has a maximum there."], "caution": "The crystal's structure or ground state is in some doubt; see the notes after the results.", "values": {"mean_charges_e": {"Ti": 0.94, "Ga": -1.69, "C": -2.26}, "mean_basin_volumes_Å3": {"Ti": 12.5, "Ga": 24.2, "C": 13.2}}, "structure": {"cell": {"a": 8.174}, "sites": [["Ti", "24e", 0.2546, 0, 0], ["Ga", "8c", 0.25, 0.25, 0.25], ["C", "4a", 0, 0, 0]], "relaxed_in": "r²SCAN", "starting_structure": "a calculated one from the Alexandria database"}, "ground_state": {"method": "r²SCAN", "program": "our DFT code", "energy_above_hull_meV_per_atom": 65, "magnetic_order": "ferromagnetic"}, "notes_on_the_results": {"notes": ["The remaining notes are on the crystal's structure and ground state.", "DFT often gives a metal weak moments that the real one lacks, so this one's may not be real."]}, "run_times": {"this_property": ["Our DFT code, r²SCAN single point with Bader charges (9 atoms, 864 k-points, spin-polarised): 50 s on 4 vCPUs (AMD EPYC)."]}}